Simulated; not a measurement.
{"formula": "K3UO2F5", "space_group": "I4_1/a", "property": "effective masses", "method": {"name": "r²SCAN without spin–orbit coupling or phonons, as the bare bands' conductivity masses, averaged over each edge's carriers at 300 K", "program": "The DFT code and BoltzTraP2 26.3.1"}, "notes": ["A carrier's mass is the harmonic mean over directions.", "The distance to the next band is the least at one k-point, among the states within 0.1 eV of the edge.", "Values are capped at 50 mₑ. A heavier mass is only rough, and the interpolation's noise can make it far too light.", "In reality an actinide's 5f bands are much changed by spin–orbit coupling and by correlation, which are left out, so the figures for any edge that is made of them are only a rough guide.", "Coordinates of k are in the reciprocal axes of the conventional cell.", "The remaining notes are on the crystal's structure and ground state.", "Where empty 5f levels set the gap, that in r²SCAN can be far narrower than a hybrid functional's, and we haven't tested it against measurement.", "With spin–orbit coupling a gap in r²SCAN is usually too narrow, so it needn't be nearer the real one than the gap without."], "caution": "Some of these results are doubtful; see the notes after them.", "values": {"electron_mass_mₑ": "over 50", "electron_masses_by_direction_mₑ": {"in the ab plane": "over 50", "along c": "over 50"}, "electron_density_of_states_mass_mₑ": "over 50", "conduction_bottom_at": "zone-boundary point k = (0.5, 0, 0.5)", "distance_to_the_next_conduction_band_eV": 0.0, "hole_mass_mₑ": 19, "hole_masses_by_direction_mₑ": {"in the ab plane": 13, "along c": "over 50"}, "hole_density_of_states_mass_mₑ": 18, "effective_density_of_valence_states_at_300_K_per_cm3": 2e+21, "valence_top_at": "zone-boundary point k = (0, 0, 1)", "distance_to_the_next_valence_band_eV": 0.0}, "structure": {"origin_choice": 2, "cell": {"a": 9.123, "c": 18.076}, "sites": [["K", "4a", 0, 0.25, 0.125], ["K", "4b", 0, 0.25, 0.625], ["K", "16f", 0.2127, 0.0144, 0.4861], ["U", "8e", 0, 0.25, 0.3534], ["O", "16f", 0.0479, 0.444, 0.8971], ["F", "8e", 0, 0.25, 0.4799], ["F", "16f", 0.019, 0.3951, 0.253], ["F", "16f", 0.0587, 0.4801, 0.3932]], "relaxed_in": "r²SCAN", "starting_structure": "a measured one from the Crystallography Open Database"}, "ground_state": {"method": "r²SCAN", "program": "dft", "energy_above_hull_meV_per_atom": 0, "magnetic_order": "none"}, "notes_on_the_results": {"notes": ["The conduction band comes within 0.02 eV of its bottom at the zone-boundary point k = (0, 0, 1) too.", "Electrons, whose edge lies at the zone-boundary point k = (0.5, 0, 0.5): 6900 mₑ in the ab plane and 18000 along c, with a harmonic mean of 8700. Their band comes within 0.02 eV of that edge at the zone-boundary point k = (0, 0, 1), where the gap counts as direct. Their density-of-states mass, with all bands and valleys, is 75 mₑ. Four bands meet at the edge, to within 5 meV.", "Holes, whose edge lies at the zone-boundary point k = (0, 0, 1): 12.6 mₑ in the ab plane and 380 along c, with a harmonic mean of 18.6. Their density-of-states mass, with all bands and valleys, is 18.2 mₑ. Two bands meet at the edge, to within 5 meV.", "With spin–orbit coupling the valence top is at Γ, so the holes' masses may differ from these.", "The remaining notes are on the crystal's structure and ground state.", "The ground state's band edges weren't searched for again with spin–orbit coupling, so its gap with that may be too wide."], "on_the_method": {"known_error": "We have no test on bands as narrow as its electrons' and holes', whose masses depend strongly on the functional, and whose real carriers often hop as small polarons."}}, "run_times": {"this_property": ["r²SCAN single point with band energies, 4 runs (44 atoms, 16 k-points): from 15 s (bands at 14 k-points) to 3.2 min (bands at 320 k-points) on 16 vCPUs (AMD EPYC), summing to 7.7 min.", "r²SCAN single point with band energies (44 atoms, 16 k-points, bands at 2 k-points): 31 s on 4 vCPUs (AMD EPYC).", "BoltzTraP2, band interpolation and Boltzmann transport (44 atoms, 20 bands, 91 irreducible k-points): 4 s on 4 vCPUs (Intel Xeon).", "Together these used 2.1 vCPU-hours."]}}